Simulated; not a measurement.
{"formula": "Rb4Au2AsP", "space_group": "Amm2", "property": "spin–orbit splittings at the band edges", "method": {"name": "r²SCAN with spin–orbit coupling", "program": "dft", "known_error": "In our tests on 11 semiconductors with no atom heavier than tellurium, r²SCAN's split-off energies were typically 5% under the measured ones (in Carrier and Wei, arXiv:cond-mat/0403409), while its gaps are usually too narrow, and its spin splittings have had only one test against measurement (Sakano et al., arXiv:1205.3005)."}, "notes": ["The bands, and so the gap, were made self-consistent with spin–orbit coupling, with no atom moved.", "The remaining notes are on the crystal's structure and ground state.", "The gap in r²SCAN+rVV10 is typically 20 to 30% too narrow, by our tests."], "structure": {"cell": {"a": 6.332, "b": 10.263, "c": 7.64}, "sites": [["Rb", "4d", 0, 0.1702, 0], ["Rb", "4e", 0.5, 0.1715, 0.2984], ["Au", "4c", 0.2538, 0, 0.6567], ["As", "2a", 0, 0, 0.4044], ["P", "2b", 0.5, 0, 0.8942]], "relaxed_in": "r²SCAN+rVV10", "starting_structure": "a calculated one from the Open Quantum Materials Database"}, "values": {"r²SCAN_gap_without_the_coupling_eV": 1.17, "r²SCAN_gap_with_the_coupling_eV": 1.08, "valence_top_at": "Γ", "conduction_bottom_at": "Γ", "valence_spin_splitting_meV": 0, "valence_spin_splitting_coefficient_α_eV_Å": "under 0.05", "conduction_spin_splitting_meV": 0, "conduction_spin_splitting_coefficient_α_eV_Å": "under 0.05"}, "ground_state": {"method": "r²SCAN+rVV10", "program": "dft", "energy_above_hull_meV_per_atom": 0, "magnetic_order": "none"}, "notes_on_the_results": {"notes": ["Without the coupling, neither edge is a threefold level that lies clear of the other bands, so no split-off energy is given.", "Spins at the valence edge: the band's two branches lie within 1 meV of each other. Near Γ they have no splitting that is linear in k, or one with a coefficient under 0.05 eV Å. The fit gives about 0.018, which is too small to be resolved here.", "Spins at the conduction edge: the band's two branches lie within 1 meV of each other. Near Γ they have no splitting that is linear in k, or one with a coefficient under 0.05 eV Å. The fit gives about 0.026, which is too small to be resolved here."]}, "run_times": {"this_property": ["r²SCAN single point, 2 runs (8 atoms): 14 s (36 k-points) and 24 s (150 k-points) on 4 vCPUs (Intel Xeon).", "r²SCAN single point with band energies, 2 runs (8 atoms, 36 k-points): 13 s (bands at 4 k-points) and 37 s (bands at 70 k-points) on 4 vCPUs (Intel Xeon).", "r²SCAN+SOC single point with band energies (8 atoms, 36 k-points, with a search for the band edges over many further k-points): 61 s on 16 vCPUs (Intel Xeon).", "Together these used 22 vCPU-minutes."]}}